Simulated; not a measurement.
{"formula": "BaEu2ZnO5", "space_group": "Pnma", "property": "relaxed structure and ground state", "method": {"name": "RPBE", "program": "dft", "in_general": "The crystal is relaxed with density functional theory in a plane-wave PAW code, using RPBE, a GGA functional, with spin. DFT starts from a learned potential's guess (PET-MAD or PET-OMat) where that lies near the starting structure, and from the starting structure too where the guess goes far. A few collinear magnetic orders are tried wherever a moment survives, and the relaxation keeps the starting symmetry unless such an order lowers it. All this is at 0 K, for perfectly ordered crystals, without zero-point energy, spin–orbit coupling, a Hubbard U or long-range dispersion forces.", "caveats": ["The ground state's runs didn't search the filling of the open d or f shell, so a state of lower energy, perhaps with a gap, may have been missed."]}, "notes": ["Eu's 4f electrons are in the valence. Functionals often place such levels poorly, and we haven't tested RPBE on them."], "caution": "Some of these results are doubtful; see the notes after them.", "values": {"volume_Å3_per_atom": 15.38, "density_g_per_cm3": 7.04, "formation_energy_eV_per_atom": -2.281, "band_gap_eV": 0.0, "magnetic_order": "ferromagnetic", "net_spin_moment_μB_per_formula_unit": 12.0, "largest_atomic_spin_moment_μB": 6.06}, "structure": {"cell": {"a": 12.749, "b": 5.881, "c": 7.386}, "sites": [["Ba", "4c", 0.1014, 0.25, 0.0712], ["Eu", "4c", 0.2099, 0.25, 0.6118], ["Eu", "4c", 0.4268, 0.25, 0.892], ["Zn", "4c", 0.3521, 0.25, 0.3031], ["O", "4c", 0.404, 0.25, 0.5614], ["O", "8d", 0.0662, 0.5046, 0.6645], ["O", "8d", 0.2251, 0.0038, 0.3489]], "relaxed_in": "RPBE", "starting_structure": "a measured one from the Crystallography Open Database", "before_relaxation": {"space_group": "Pnma", "cell": {"a": 12.536, "b": 5.791, "c": 7.179}, "sites": [["Ba", "4c", 0.0991, 0.25, 0.0762], ["Eu", "4c", 0.2075, 0.25, 0.6182], ["Eu", "4c", 0.4253, 0.25, 0.8977], ["Zn", "4c", 0.3503, 0.25, 0.3092], ["O", "4c", 0.4022, 0.25, 0.5833], ["O", "8d", 0.0632, 0.5052, 0.6662], ["O", "8d", 0.2216, 0.0025, 0.353]]}}, "measured": ["Measured at an unlisted temperature: a = 12.536 Å, b = 5.791 Å and c = 7.179 Å (Kaduk et al., Journal of Research of the National Institute of Standards and Technology, 1999; COD 1521348). The relaxed volume is 6.3% larger. In the measured cell, the relaxed fractional coordinates put every atom within 0.16 Å of its measured place."], "notes_on_the_results": {"notes": ["Relaxed BaEu₂ZnO₅: space group Pnma, 36 atoms in the primitive cell, 15.38 Å³ per atom, 7.04 g/cm³", "Neighbours: Ba has 11 O at 2.70 to 3.39 Å and 1 Zn at 3.31 Å. Eu1 and Eu2 have 7 O at 2.36 to 2.50 Å and 1 Zn at 2.91 to 3.18 Å. Zn has 5 O (1 at 2.02, 2 at 2.05 and 2 at 2.20 Å) and 2 Eu at 2.91 and 3.18 Å [ZnO₅ square pyramid]. O1 has 1 Zn at 2.02 Å, 2 Eu at 2.46 and 2.50 Å and 3 Ba (1 at 2.70 and 2 at 2.94 Å). O2 and O3 have 1 Zn at 2.05 to 2.20 Å, 3 Eu at 2.36 to 2.48 Å and 2 Ba at 2.96 to 3.39 Å. The shortest Eu–Eu distance is 3.45 Å and Ba–Eu 3.66 Å.", "Formation energy: −2.281 eV per atom, from bcc Ba (space group Im-3m), hcp Eu (space group P6_3/mmc, ferromagnetic in RPBE; RPBE puts this form 24 meV per atom lower than bcc Eu), hcp Zn (space group P6_3/mmc) and O₂ molecules.", "A moment of about 6 μB marks Eu as trivalent, or nearly so. The real trivalent ion has no moment in its ground state, since its orbital moment, which is left out here, cancels its spin. Functionals also tend to put its one empty majority-spin 4f level too low, which can make a gap far too narrow.", "Magnetism: ferromagnetic, with a net moment of 12.00 μB per formula unit (μ₀M = 1.010 T). The pairs that O bridges at over 140° are Eu–O–Eu at 4.83 Å (164°). The moments within atomic spheres, whose radii are about 0.4 of each atom's shortest bond and so grow with it, are Eu1 6.06, Eu2 6.05, O1 −0.05, O2 −0.11, O3 −0.13 μB.", "This is the lowest state found from 16 collinear starts. On the structure relaxed from parallel spins, rougher runs with fewer k-points give the states these energies in meV per Eu, by the share of pairs that are opposed: parallel, 0; none of Eu1–Eu2 at 3.45 Å, none at 3.61 Å, half at 3.78 Å, half of Eu1–Eu1 at 4.83 Å and none of Eu1–Eu2 at 5.99 Å, +26; none of Eu1–Eu2 at 3.45 Å, all at 3.61 Å, none at 3.78 Å, none of Eu1–Eu1 at 4.83 Å and none of Eu1–Eu2 at 5.99 Å, +26; all of Eu1–Eu2 at 3.45 Å, none at 3.61 Å, none at 3.78 Å, all of Eu1–Eu1 at 4.83 Å and all of Eu1–Eu2 at 5.99 Å, +32. With each relaxed and with the full k-points, the best other state lies 24 meV per Eu higher. The list leaves out further states, from +28 up.", "Band gap (RPBE): none, so it is a metal. The density of states at the Fermi level, averaged over about 0.1 eV, is 1.23 per eV per atom. Its spin polarisation is 100%, in favour of the majority spin. It is a half-metal: the minority spin has a gap of 3.46 eV, with the Fermi level 0.58 eV above the gap's lower edge."], "on_the_method": {"caveats": ["A moment of about 6 μB marks Eu as trivalent, or nearly so. The real trivalent ion has no moment in its ground state, since its orbital moment, which is left out here, cancels its spin. Functionals also tend to put its one empty majority-spin 4f level too low, which can make a gap far too narrow."]}}, "run_times": {"this_calculation": ["The learned potential PET-OMat, first guess at the structure, which DFT may not use (36 atoms): 14 s on 4 vCPUs (AMD EPYC).", "RPBE single point (36 atoms, 16 k-points, spin-polarised): 48 s on 4 vCPUs (AMD EPYC).", "RPBE single point, 20 runs (spin-polarised): from 12 s (36 atoms, 36 k-points, light settings) to 2.0 min (72 atoms, 90 k-points) on 16 vCPUs, summing to 9.8 min.", "RPBE relaxation, 2 runs (spin-polarised, 7 steps): 47 s (36 atoms, 105 k-points) and 7.1 min (72 atoms, 90 k-points) on 16 vCPUs (AMD EPYC).", "RPBE single point with band energies, 2 runs (36 atoms, 168 k-points, spin-polarised): 85 s (bands at 110 k-points) and 85 s (bands at 4 k-points) on 16 vCPUs (AMD EPYC).", "Together these used 5.5 vCPU-hours."]}}